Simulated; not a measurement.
{"series": "A molecule breaks one of a surface atom's bonds (the etchant: H₂O; the proton's relay: H₂O; the surface: Si(110), with one H on each top Si atom; the site: 1; the atom's end groups: (OH)₂; the atom's bonds to the solid: 2; the earlier steps: 1 × H₂O; the kind of bond: one to the solid)", "what_changes": "the bond", "about": "These values are gathered from the members' own records, and the series may have further members that aren't given here. A pair of members is compared in the methods that have both. The methods disagree on it if two put it in opposite orders, each by more than any stated margin, and it's otherwise too close to tell if one is within that margin. Signs are counted likewise. A percentage is null where the mean size is within the margin. Agreement between methods doesn't show that they're right.", "quantities": [{"quantity": "the adsorption energy, in eV", "methods_and_checks": ["Plane-wave PAW DFT on slabs in VASP 6.6.1, with no zero-point terms. A learned potential proposed the structures, r²SCAN+rVV10 converged them, and any other method is a single point on those. Where 17 saddles from the same search were set against experiments, mostly for small molecules on silicon and metals, r²SCAN+rVV10's energy from the gas was off by 0.38 eV on average (70% of their mean size), and too low in 16. Against seven measured activation energies of eliminations from silanes, halodisilanes and germanes in the gas, r²SCAN+rVV10 with zero-point terms was off by 0.18 eV on average (8%), and missed our mark on the changes between like reactions (0.28 eV off, or about 100% of their mean size). On those molecules ωB97M-V (7%) and CCSD(T) (5%) met our marks. The highest step of one atom's removal didn't predict the measured activation energies of eight whole etches of Si and SiO₂, and missed our mark. Three of those, all by halogens or their atoms, had a stage for which no path to a stable product was found, and the other five were off by 0.8 eV on average (about 80%). These checks, and any counts of repeated searches, are from calculations in our DFT code, another code. The quickest 26 of 28 steps that were searched afresh in both codes had the same sort of outcome, though in one a search found only a part of the path. Their r²SCAN+rVV10 barriers and other energies differed by a mean 0.018 eV (under 2%), and by at most 0.05 eV but for two reaction energies (0.13 and 0.28 eV), whose searches probably found different products. The other 2 weren't compared. RPBE has no dispersion term, so can put a state that dispersion binds, as it does a large adsorbed molecule, far too high. The methods' agreement is therefore also counted without it. A value “on a cluster” is a hybrid's on the slab, corrected to the named method on a cluster that is cut from it, and so isn't independent of that hybrid's."], "members": [{"member": "to *Si (a back bond)", "note": "Its own record lists a doubt. Its path starts with one bond already parted, for which no saddle was located. On its path the second molecule reacts by itself, and relays no proton, and the first only takes its place afterwards. Earlier steps pressed their atoms into a tight place, and the value includes the relief of any strain there.", "r²SCAN+rVV10": -1.02, "CCSD(T) on a cluster": -0.86, "HSE06-D3(BJ)": -0.96, "rev-vdW-DF2": -0.96, "RPBE": -0.42, "ωB97M-V on a cluster": -0.88}, {"member": "to *SiH (a chain bond)", "note": "Earlier steps pressed their atoms into a tight place, and the value includes the relief of any strain there.", "r²SCAN+rVV10": -1.02, "CCSD(T) on a cluster": -0.86, "HSE06-D3(BJ)": -0.96, "rev-vdW-DF2": -0.96, "RPBE": -0.41, "ωB97M-V on a cluster": -0.89}], "agreement": {"margin": 0.03, "all methods but CCSD(T) on a cluster and RPBE and ωB97M-V on a cluster": {"on_each_member's_sign": {"agree": 2, "disagree": 0}, "on_each_pair's_order": {"agree": 0, "disagree": 0, "too_close_to_tell": 1}}, "all methods": {"on_each_member's_sign": {"agree": 2, "disagree": 0}, "on_each_pair's_order": {"agree": 0, "disagree": 0, "too_close_to_tell": 1}}, "HSE06-D3(BJ) against r²SCAN+rVV10": {"on_each_member's_sign": {"agree": 2, "disagree": 0}, "on_each_pair's_order": {"agree": 0, "disagree": 0, "too_close_to_tell": 1}, "mean_difference": 0.06, "mean_absolute_difference_as_percent_of_the_mean_size": 5.9, "mean_absolute_difference_in_changes_between_members_as_percent_of_their_mean_size": null}, "rev-vdW-DF2 against r²SCAN+rVV10": {"on_each_member's_sign": {"agree": 2, "disagree": 0}, "on_each_pair's_order": {"agree": 0, "disagree": 0, "too_close_to_tell": 1}, "mean_difference": 0.06, "mean_absolute_difference_as_percent_of_the_mean_size": 5.9, "mean_absolute_difference_in_changes_between_members_as_percent_of_their_mean_size": null}, "CCSD(T) on a cluster against r²SCAN+rVV10": {"on_each_member's_sign": {"agree": 2, "disagree": 0}, "on_each_pair's_order": {"agree": 0, "disagree": 0, "too_close_to_tell": 1}, "mean_difference": 0.16, "mean_absolute_difference_as_percent_of_the_mean_size": 15.7, "mean_absolute_difference_in_changes_between_members_as_percent_of_their_mean_size": null}, "RPBE against r²SCAN+rVV10": {"on_each_member's_sign": {"agree": 2, "disagree": 0}, "on_each_pair's_order": {"agree": 0, "disagree": 0, "too_close_to_tell": 1}, "mean_difference": 0.605, "mean_absolute_difference_as_percent_of_the_mean_size": 59.3, "mean_absolute_difference_in_changes_between_members_as_percent_of_their_mean_size": null}, "ωB97M-V on a cluster against r²SCAN+rVV10": {"on_each_member's_sign": {"agree": 2, "disagree": 0}, "on_each_pair's_order": {"agree": 0, "disagree": 0, "too_close_to_tell": 1}, "mean_difference": 0.135, "mean_absolute_difference_as_percent_of_the_mean_size": 13.2, "mean_absolute_difference_in_changes_between_members_as_percent_of_their_mean_size": null}}}, {"quantity": "the reaction energy, in eV", "methods_and_checks": ["Plane-wave PAW DFT on slabs in VASP 6.6.1, with no zero-point terms. A learned potential proposed the structures, r²SCAN+rVV10 converged them, and any other method is a single point on those. Where 17 saddles from the same search were set against experiments, mostly for small molecules on silicon and metals, r²SCAN+rVV10's energy from the gas was off by 0.38 eV on average (70% of their mean size), and too low in 16. Against seven measured activation energies of eliminations from silanes, halodisilanes and germanes in the gas, r²SCAN+rVV10 with zero-point terms was off by 0.18 eV on average (8%), and missed our mark on the changes between like reactions (0.28 eV off, or about 100% of their mean size). On those molecules ωB97M-V (7%) and CCSD(T) (5%) met our marks. The highest step of one atom's removal didn't predict the measured activation energies of eight whole etches of Si and SiO₂, and missed our mark. Three of those, all by halogens or their atoms, had a stage for which no path to a stable product was found, and the other five were off by 0.8 eV on average (about 80%). These checks, and any counts of repeated searches, are from calculations in our DFT code, another code. The quickest 26 of 28 steps that were searched afresh in both codes had the same sort of outcome, though in one a search found only a part of the path. Their r²SCAN+rVV10 barriers and other energies differed by a mean 0.018 eV (under 2%), and by at most 0.05 eV but for two reaction energies (0.13 and 0.28 eV), whose searches probably found different products. The other 2 weren't compared. RPBE has no dispersion term, so can put a state that dispersion binds, as it does a large adsorbed molecule, far too high. The methods' agreement is therefore also counted without it. A value “on a cluster” is a hybrid's on the slab, corrected to the named method on a cluster that is cut from it, and so isn't independent of that hybrid's."], "members": [{"member": "to *Si (a back bond)", "note": "Its own record lists a doubt. On its path the second molecule reacts by itself, and relays no proton, and the first only takes its place afterwards. Earlier steps pressed their atoms into a tight place, and the value includes the relief of any strain there.", "r²SCAN+rVV10": -1.61, "CCSD(T) on a cluster": -1.55, "HSE06-D3(BJ)": -1.38, "rev-vdW-DF2": -1.45, "RPBE": -1.49, "ωB97M-V on a cluster": -1.6}, {"member": "to *SiH (a chain bond)", "note": "Earlier steps pressed their atoms into a tight place, and the value includes the relief of any strain there.", "r²SCAN+rVV10": -0.34, "CCSD(T) on a cluster": -0.38, "HSE06-D3(BJ)": -0.19, "rev-vdW-DF2": -0.21, "RPBE": 0.44, "ωB97M-V on a cluster": -0.44}], "agreement": {"margin": 0.03, "all methods but CCSD(T) on a cluster and RPBE and ωB97M-V on a cluster": {"on_each_member's_sign": {"agree": 2, "disagree": 0}, "on_each_pair's_order": {"agree": 1, "disagree": 0}}, "all methods": {"on_each_member's_sign": {"agree": 1, "disagree": 1}, "on_each_pair's_order": {"agree": 1, "disagree": 0}}, "HSE06-D3(BJ) against r²SCAN+rVV10": {"on_each_member's_sign": {"agree": 2, "disagree": 0}, "on_each_pair's_order": {"agree": 1, "disagree": 0}, "mean_difference": 0.19, "mean_absolute_difference_as_percent_of_the_mean_size": 19.5, "mean_absolute_difference_in_changes_between_members_as_percent_of_their_mean_size": 6.3}, "rev-vdW-DF2 against r²SCAN+rVV10": {"on_each_member's_sign": {"agree": 2, "disagree": 0}, "on_each_pair's_order": {"agree": 1, "disagree": 0}, "mean_difference": 0.145, "mean_absolute_difference_as_percent_of_the_mean_size": 14.9, "mean_absolute_difference_in_changes_between_members_as_percent_of_their_mean_size": 2.4}, "CCSD(T) on a cluster against r²SCAN+rVV10": {"on_each_member's_sign": {"agree": 2, "disagree": 0}, "on_each_pair's_order": {"agree": 1, "disagree": 0}, "mean_difference": 0.01, "mean_absolute_difference_as_percent_of_the_mean_size": 5.1, "mean_absolute_difference_in_changes_between_members_as_percent_of_their_mean_size": 7.9}, "RPBE against r²SCAN+rVV10": {"on_each_member's_sign": {"agree": 1, "disagree": 1}, "on_each_pair's_order": {"agree": 1, "disagree": 0}, "mean_difference": 0.45, "mean_absolute_difference_as_percent_of_the_mean_size": 46.2, "mean_absolute_difference_in_changes_between_members_as_percent_of_their_mean_size": 52.0}, "ωB97M-V on a cluster against r²SCAN+rVV10": {"on_each_member's_sign": {"agree": 2, "disagree": 0}, "on_each_pair's_order": {"agree": 1, "disagree": 0}, "mean_difference": -0.045, "mean_absolute_difference_as_percent_of_the_mean_size": 5.6, "mean_absolute_difference_in_changes_between_members_as_percent_of_their_mean_size": 8.7}}}]}